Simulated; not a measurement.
{"film": "amorphous Zr₂Al₂O₇", "guest": "Nb", "charge": "+4", "method": "Plane-wave PAW DFT in our DFT code, at Γ, in fixed periodic cells with one added atom of the guest. Many starts were proposed by a learned potential, and r²SCAN found every structure here, with a cutoff of 330 eV, coarse grids and a held total spin. Energies are single points at those structures, with a free spin and the program's search for lower electronic states, in r²SCAN, r²SCAN+rVV10 and PBEsol at 570 eV, and in HSE06 and DD-PBE0 at 510 eV. (The cutoffs are smooth, and the program's warnings quote their upper ends, 10% higher.) Another method may prefer another site, spin or path than r²SCAN's. DD-PBE0 is PBE0 with 1/ε∞ of exact exchange, here 0.26. A full shell with a wide gap was tested for a magnetic state only in r²SCAN. There is no spin–orbit coupling, and no thermal or zero-point term. A cell's highest filled and lowest empty Kohn–Sham levels are given where they lie at the guest, shifted for its images, which can put them outside the gap.", "cells": "The film is modelled by 6 periodic cells, with no surface, which were chosen from 8 for a low energy and a wide gap. First the learned potential PET-MAD-S 1.6 quenched them from the melt at a median rate of about 60 K/ps, with springs to keep hot anions from pairing. r²SCAN, in an earlier build of our DFT code, then aged each by keeping whichever of over 100 local disturbances lowered it, and r²SCAN+rVV10 relaxed it to zero stress. This record uses 2 of them.", "check_against_measurements": "This film and charge haven't been checked. In the method's main check, which it missed, singly charged ions' barriers in SiO₂ and As₂Se₃ were about a quarter too low. Six looser comparisons were from 56% too low to 31% too high, and four disputed or doubtful measurements were missed by factors of 2 to 9.", "known_errors": "Cells' barriers scatter by a median 21% of their mean. A missed chain leaves a barrier too high, and a missed site too low. Searched twice as hard from another seed, 11 barriers under 2.8 eV moved by a mean of 7% (37% at worst). Higher ones are usually too high: 11 moved by a mean of 12% (39% at worst), mostly downwards. The RPA, at r²SCAN's structures, differed from 113 full shells' barriers by a mean of 4%, and VASP's r²SCAN from 14 barriers by 1%. In cells four times as large, 9 barriers at charge +1 moved by a mean of 1.4%, and 3 other saddles weren't found again. Real films have rarer and deeper traps, and other defects, than a few small cells do.", "film_alone": {"atoms_in_a_cell": {"Al": 20, "O": 70, "Zr": 20}, "density_g_per_cm3": 4.74, "r²SCAN_permittivity_at_Γ_as_a_median_of_three_cells": {"static": 15.85, "optical": 3.91}, "gap_at_Γ_eV": {"r²SCAN": 4.27, "r²SCAN+rVV10": 4.26, "PBEsol": 3.74, "HSE06": 5.4, "DD-PBE0": 6.26}}, "definitions": "A cell's barrier is the highest top on the lowest chain of hops found that takes the guest from its lowest site to a site at least 10 Å away, and counts from the lowest site. The search, in r²SCAN, pulled the guest from the low sites in many directions, ran elastic bands between some of them, converged the saddles that mattered, and relaxed to both sides of each. The other methods were run only at the first site and r²SCAN's one or two highest tops, so they can miss their own highest. It's that atom's own barrier, with no field and no other defect. The charge is the whole cell's, and the barrier has no correction for its images. The film's strain energy is that of its atoms as they stand, with the guest taken away, over the untouched film. Its lasting change compares the last site with the first, each emptied and relaxed. Two of the film's atoms count as bonded up to 0.33 Å over their covalent radii's sum, unless both are Si, Ge, B or P and they share two or more N, O or C neighbours. A bond is listed as broken or made only if their distance also changes by over 0.5 Å, and a metal's contacts with metals, Si or Ge aren't listed.", "this_charge's_mean_energy_over_the_stablest_at_mid-gap_eV": {"r²SCAN": 0.11, "HSE06": 0.22}, "methods_spread_percent_of_r²SCAN's": 10, "methods_agree_on_the_cells'_order": true, "by_cell": {"cell 1": {"search": "6 paths that a learned potential proposed, 458 pulls and 19 bands met 329 sites and 54 converged saddles, in 27,408 force calls, of which the last 4,136 gained little or nothing. It had gone on from a lower site that was found after it first ended.", "r²SCAN": {"lowest_site": {"film's_bonds_changed": {"broken": {"Al–O": 6, "Zr–O": 11}, "made": {"Al–O": 11, "Zr–O": 11}}, "neighbours_Å": "O 1.98, O 2.04, O 2.05, O 2.15, O 2.19, O 2.19, O 2.65", "guest's_Bader_charge_e": 2.5, "cell's_moment_μB": 1.0, "guest's_Hirshfeld_moment_μB": 0.71, "highest_filled_level": {"over_the_film's_valence_edge_eV": 1.87, "share_on_the_guest": 0.6}, "lowest_empty_level": {"over_the_film's_valence_edge_eV": 2.96, "share_on_the_guest": 0.61}, "film's_strain_energy_eV": 9.2, "atoms_within_3.6_Å_of_the_guest_xyz": "O -1.44 -1.32 0.34; O 0.28 -0.35 1.99; O 0.64 1.14 -1.58; O 0.62 -1.36 -1.54; O 2.15 -0.20 0.36; O -0.99 1.71 0.94; O -1.70 -0.25 -2.02; Al -0.08 -0.20 -2.83; Al -2.24 2.03 -0.23; Al -2.26 -1.79 -1.28; Zr -1.11 -1.84 2.43; Zr 2.52 -2.01 -0.77; Zr 2.10 -1.15 2.49; O -3.44 0.80 -0.09; Al 3.28 1.25 0.56"}, "highest_top": {"distance_from_the_lowest_site_Å": 5.3, "film's_bonds_changed_since_then": {"broken": {"Al–O": 9, "Zr–O": 5}, "made": {"Al–O": 6, "Zr–O": 4}}, "neighbours_Å": "O 1.93, O 1.95, O 2.06, O 2.08, O 2.15, O 2.27", "guest's_Bader_charge_e": 2.42, "cell's_moment_μB": 1.0, "guest's_Hirshfeld_moment_μB": 0.59, "highest_filled_level": {"over_the_film's_valence_edge_eV": 0.72, "share_on_the_guest": 0.49}, "lowest_empty_level": {"over_the_film's_valence_edge_eV": 2.19, "share_on_the_guest": 0.43}, "film's_strain_energy_eV": 10.34, "atoms_within_3.6_Å_of_the_guest_xyz": "O -0.36 -1.88 -0.23; O 0.83 0.75 -1.59; O -0.32 0.79 1.88; O -0.84 1.89 -0.22; O 1.87 -0.95 0.47; O -1.89 -0.14 -1.24; Al 0.89 -2.40 1.05; Zr -2.52 1.05 0.97; Al -0.18 2.60 1.48; O -0.37 -1.86 2.34; Al -1.09 0.23 -2.84; O 2.66 1.33 0.84; Zr 2.82 0.18 -1.41; Zr -2.44 -2.14 -0.37; Zr 0.51 2.94 -1.60; Al 3.08 -0.20 1.72; O -3.15 -0.93 1.33"}, "hops": [{"top_eV": 3.27, "top_is": "the highest point of a pull or a band, as no saddle converged", "neighbours_at_the_top_Å": "O 1.85, O 1.92, O 1.95, O 1.99", "next_site_eV": 0.29, "neighbours_there_Å": "O 2.00, O 2.01, O 2.02, O 2.08, O 2.16, O 2.30", "guest_moves_Å": 1.7, "film's_largest_move_Å": 1.1, "lesser_sites_passed": 4}, {"top_eV": 0.61, "neighbours_at_the_top_Å": "O 2.00, O 2.01, O 2.04, O 2.07, O 2.18, O 2.26", "next_site_eV": 0.23, "neighbours_there_Å": "O 1.98, O 2.01, O 2.04, O 2.07, O 2.20, O 2.27", "guest_moves_Å": 0.0, "film's_largest_move_Å": 1.0, "lesser_sites_passed": 1}, {"top_eV": 2.21, "neighbours_at_the_top_Å": "O 1.88, O 1.93, O 1.96, O 2.31, O 2.43, O 2.74", "next_site_eV": 1.75, "neighbours_there_Å": "O 1.89, O 1.93, O 1.95, O 2.04, O 2.39, O 2.88", "guest_moves_Å": 1.6, "film's_largest_move_Å": 0.7}, {"top_eV": 4.24, "neighbours_at_the_top_Å": "O 1.93, O 1.95, O 2.06, O 2.08, O 2.15, O 2.27", "next_site_eV": 1.36, "neighbours_there_Å": "O 1.93, O 1.97, O 2.13, O 2.14, O 2.15, O 2.19", "guest_moves_Å": 5.7, "film's_largest_move_Å": 2.3, "lesser_sites_passed": 10}, {"top_eV": 3.56, "neighbours_at_the_top_Å": "O 1.96, O 2.03, O 2.08, O 2.18, O 2.18, O 2.22, O 2.84", "next_site_eV": 1.47, "neighbours_there_Å": "O 1.87, O 2.04, O 2.09, O 2.16, O 2.19, O 2.43", "guest_moves_Å": 1.1, "film's_largest_move_Å": 1.9, "lesser_sites_passed": 2}, {"top_eV": 3.87, "neighbours_at_the_top_Å": "O 1.86, O 1.87, O 2.01, O 2.22, O 2.25, O 2.82", "next_site_eV": 3.56, "neighbours_there_Å": "O 1.87, O 1.89, O 1.91, O 2.21, O 2.29", "guest_moves_Å": 1.7, "film's_largest_move_Å": 1.1, "lesser_sites_passed": 1}], "film's_bonds_changed_at_the_end": {"broken": {"Al–O": 14, "Zr–O": 9}, "made": {"Al–O": 7, "Zr–O": 9}}, "lasting_change_in_the_film_eV": 0.55}}, "cell 2": {"search": "14 paths that a learned potential proposed, 432 pulls and 14 bands met 405 sites and 74 converged saddles, in 28,057 force calls, of which the last 1,086 gained little or nothing. It had gone on from a lower site that was found after it first ended.", "r²SCAN": {"lowest_site": {"film's_bonds_changed": {"broken": {"Al–O": 13, "Zr–O": 21}, "made": {"Al–O": 17, "Zr–O": 19}}, "neighbours_Å": "O 1.97, O 1.98, O 2.01, O 2.02, O 2.10", "guest's_Bader_charge_e": 2.49, "cell's_moment_μB": 1.0, "guest's_Hirshfeld_moment_μB": 0.72, "highest_filled_level": {"over_the_film's_valence_edge_eV": 1.88, "share_on_the_guest": 0.61}, "lowest_empty_level": {"over_the_film's_valence_edge_eV": 2.97, "share_on_the_guest": 0.57}, "film's_strain_energy_eV": 7.07, "atoms_within_3.6_Å_of_the_guest_xyz": "O -0.61 -1.61 0.96; O 1.47 -0.68 -1.13; O -0.55 1.92 0.19; O 1.62 0.44 1.13; O -2.03 0.00 -0.55; Al -2.32 1.76 -0.29; Zr 3.08 -0.76 0.25; O -2.11 -0.14 2.37; O 0.91 2.32 -2.14; Al 0.15 3.21 -0.91; Zr -0.50 -1.14 3.12; O -0.63 -1.21 -3.08; Zr -3.07 -1.33 0.79"}, "highest_top": {"distance_from_the_lowest_site_Å": 9.3, "film's_bonds_changed_since_then": {"broken": {"Al–O": 8, "Zr–O": 18}, "made": {"Al–O": 9, "Zr–O": 17}}, "neighbours_Å": "O 1.87, O 1.89, O 1.95, O 2.18, O 2.48", "guest's_Bader_charge_e": 2.41, "cell's_moment_μB": 1.0, "guest's_Hirshfeld_moment_μB": 0.76, "highest_filled_level": {"over_the_film's_valence_edge_eV": 1.42, "share_on_the_guest": 0.64}, "lowest_empty_level": {"over_the_film's_valence_edge_eV": 2.75, "share_on_the_guest": 0.54}, "film's_strain_energy_eV": 11.16, "atoms_within_3.6_Å_of_the_guest_xyz": "O 0.71 1.73 -0.09; O -1.35 -1.05 -0.80; O 0.07 -1.09 1.62; O 1.54 -1.51 -0.25; O -1.23 1.58 -1.47; Al 0.41 -2.68 0.58; O 2.76 0.99 1.09; Zr -1.65 -0.13 -2.66; Zr 1.15 2.35 1.82; O 0.35 0.71 -3.08; O -0.82 2.04 2.32; Zr 0.72 2.49 -2.07; Al 0.87 -0.71 3.15; O -3.24 0.84 0.28"}, "hops": [{"top_eV": 1.44, "neighbours_at_the_top_Å": "O 1.92, O 2.02, O 2.03, O 2.04, O 2.17, O 2.67, O 2.75", "next_site_eV": 0.29, "neighbours_there_Å": "O 1.94, O 1.96, O 2.01, O 2.02, O 2.13", "guest_moves_Å": 0.1, "film's_largest_move_Å": 0.8, "lesser_sites_passed": 1}, {"top_eV": 2.08, "neighbours_at_the_top_Å": "O 1.97, O 2.12, O 2.15, O 2.29, O 2.29, O 2.30, O 2.35, O 2.40", "next_site_eV": 0.95, "neighbours_there_Å": "O 2.08, O 2.09, O 2.11, O 2.22, O 2.23, O 2.27, O 2.31, O 2.39", "guest_moves_Å": 2.4, "film's_largest_move_Å": 2.5, "lesser_sites_passed": 2}, {"top_eV": 3.11, "top_is": "the highest point of a pull or a band, as no saddle converged", "neighbours_at_the_top_Å": "O 1.93, O 2.05, O 2.06, O 2.09, O 2.15, O 2.37, O 2.81", "next_site_eV": 1.27, "neighbours_there_Å": "O 1.98, O 2.02, O 2.08, O 2.08, O 2.10, O 2.16", "guest_moves_Å": 4.8, "film's_largest_move_Å": 2.0, "lesser_sites_passed": 6}, {"top_eV": 2.52, "neighbours_at_the_top_Å": "O 1.97, O 2.05, O 2.09, O 2.12, O 2.19, O 2.24", "next_site_eV": 1.25, "neighbours_there_Å": "O 1.93, O 1.94, O 1.98, O 2.05, O 2.18, O 2.48", "guest_moves_Å": 0.8, "film's_largest_move_Å": 1.4, "lesser_sites_passed": 3}, {"top_eV": 5.68, "neighbours_at_the_top_Å": "O 1.87, O 1.89, O 1.95, O 2.18, O 2.48", "next_site_eV": 4.47, "neighbours_there_Å": "O 1.94, O 1.95, O 2.02, O 2.10, O 2.19, O 2.33", "guest_moves_Å": 3.3, "film's_largest_move_Å": 1.5, "lesser_sites_passed": 3}, {"top_eV": 5.47, "top_is": "the highest point of a pull or a band, as no saddle converged", "neighbours_at_the_top_Å": "O 1.98, O 2.04, O 2.08, O 2.15, O 2.19, O 2.19, O 2.33", "next_site_eV": 5.07, "neighbours_there_Å": "O 1.97, O 2.08, O 2.11, O 2.17, O 2.18, O 2.20, O 2.36, O 2.77", "guest_moves_Å": 1.0, "film's_largest_move_Å": 0.9}], "film's_bonds_changed_at_the_end": {"broken": {"Al–O": 6, "Zr–O": 17}, "made": {"Al–O": 10, "Zr–O": 15}}, "lasting_change_in_the_film_eV": 3.33}}}, "doubts": ["Some of these results are doubtful; see the notes after them."], "notes_on_the_results": {"doubts": ["In the single step over the highest top in cell 1, one of the film's atoms moves 1.1 Å, and the guest only 0.2 Å. That may be what frees the guest, or a lower chain may avoid it.", "In cell 2 the guest leaves the film damaged, so a lower way probably exists, which may be a collective one.", "The search in cell 2 was still finding lower chains or sites near its end."]}, "run_times": ["further relaxations at one charge, in r²SCAN at the searches' cutoff, in our DFT code, 2 runs (111 atoms): 125 to 136 s each on one H100.", "a stretch of the search for hops, in r²SCAN at the searches' cutoff, in our DFT code, 9 runs (111 atoms): 556 to 2,515 s each on one H100.", "searches for saddles and their ends with a learned potential, and not DFT, 8 runs (111 atoms): 406 to 816 s each on one shared H100.", "relaxations of the film with the guest taken out, in r²SCAN at the searches' cutoff, in our DFT code, 4 runs (110 atoms): 355 to 677 s each on 4 vCPUs (AMD EPYC 9755).", "single points in r²SCAN, with the search for lower states, in our DFT code, 10 runs (110 to 111 atoms): 144 to 688 s each on 8 vCPUs (AMD EPYC 9755).", "saddles from proposed paths, in r²SCAN at the searches' cutoff, in our DFT code, 3 runs (111 atoms): 270 to 407 s each on one H100.", "bands that could complete a lower chain, in r²SCAN at the searches' cutoff, in our DFT code (111 atoms): 89 s on one H100.", "single points in r²SCAN, then r²SCAN+rVV10, then PBEsol, with the search for lower states, in our DFT code, 4 runs (111 atoms): 176 to 362 s each on 8 vCPUs (AMD EPYC 9755).", "single points in HSE06, then DD-PBE0, with the search for lower states, in our DFT code, 4 runs (111 atoms): 25 to 33 s each on one H100."]}